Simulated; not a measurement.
{"formula": "Sr(OH)2", "space_group": "Pnma", "property": "relaxed structure and ground state", "method": {"name": "r²SCAN+rVV10", "program": "dft", "in_general": "The crystal is relaxed with density functional theory in a plane-wave PAW code, using r²SCAN+rVV10, with spin. That is r²SCAN, a meta-GGA functional, with the nonlocal rVV10 term for dispersion forces. DFT starts from a learned potential's guess (PET-MAD or PET-OMat) where that lies near the starting structure, and from the starting structure too where the guess goes far. A few collinear magnetic orders are tried wherever a moment survives, and the relaxation keeps the starting symmetry unless such an order lowers it. All this is at 0 K, for perfectly ordered crystals, without zero-point energy, spin–orbit coupling or a Hubbard U."}, "structure": {"cell": {"a": 9.751, "b": 3.887, "c": 6.011}, "sites": [["Sr", "4c", 0.1605, 0.25, 0.1032], ["O", "4c", 0.3761, 0.25, 0.8728], ["O", "4c", 0.3931, 0.25, 0.3467], ["H", "4c", 0.4097, 0.25, 0.187], ["H", "4c", 0.4751, 0.25, 0.8721]], "relaxed_in": "r²SCAN+rVV10", "starting_structure": "a calculated one from the Materials Project", "before_relaxation": {"space_group": "Pnma", "cell": {"a": 9.838, "b": 3.913, "c": 6.011}, "sites": [["Sr", "4c", 0.1595, 0.25, 0.1024], ["O", "4c", 0.3752, 0.25, 0.8731], ["O", "4c", 0.3937, 0.25, 0.3457], ["H", "4c", 0.4079, 0.25, 0.1849], ["H", "4c", 0.4735, 0.25, 0.8713]]}}, "values": {"volume_Å3_per_atom": 11.39, "density_g_per_cm3": 3.55, "formation_energy_eV_per_atom": -2.013, "cohesive_energy_eV_per_atom": 4.48, "band_gap_eV": 4.76, "least_direct_gap_eV": 4.93, "magnetic_order": "none"}, "notes_on_the_results": {"notes": ["Relaxed Sr(OH)₂: space group Pnma, 20 atoms in the primitive cell, 11.39 Å³ per atom, 3.55 g/cm³", "Neighbours: Sr has 7 O at 2.52 to 2.70 Å. O1 has 1 H at 0.96 Å and 3 Sr (1 at 2.52 and 2 at 2.56 Å). O2 has 1 H at 0.97 Å and 4 Sr (2 at 2.54, 1 at 2.62 and 1 at 2.70 Å). H1 has 1 O at 0.97 Å, and faces 1 O at 1.92 Å (O–H···O 161°). H2 has 1 O at 0.96 Å, and faces 2 O at 2.68 Å (O–H···O 119°). The shortest Sr–Sr distance is 3.89 Å.", "Formation energy: −2.013 eV per atom, from fcc Sr (space group Fm-3m, ferromagnetic in r²SCAN+rVV10, unlike the real metal; the moments lower it by about 8 meV per atom), O₂ molecules and H₂ molecules.", "Magnetism: no moments survive from a start with parallel spins.", "Band gap (r²SCAN+rVV10): 4.76 eV, indirect, from the zone-boundary point k = (0, 0, 0.5) to Γ. The least direct gap is 4.93 eV, at Γ. Here k is in the reciprocal axes of the conventional cell."]}, "run_times": {"this_calculation": ["r²SCAN+rVV10 single point (20 atoms, 40 k-points, spin-polarised): 7 s on 4 vCPUs (AMD EPYC).", "r²SCAN+rVV10 single point (20 atoms, 168 k-points): 8 s on 16 vCPUs (AMD EPYC).", "r²SCAN+rVV10 relaxation (20 atoms, 40 k-points, 7 steps): 5 s on 16 vCPUs (AMD EPYC).", "r²SCAN+rVV10 single point with band energies (20 atoms, 40 k-points, bands at 84 k-points): 9 s on 16 vCPUs (Intel Xeon).", "r²SCAN+rVV10 single point with band energies, 2 runs (20 atoms, 40 k-points): 5 s (bands at 7 k-points) and 6 s (bands at 15 k-points) on 4 vCPUs (AMD EPYC).", "Together these used 7.1 vCPU-minutes."]}}